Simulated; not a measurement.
{"formula": "FeBi2", "space_group": "I4/mcm", "property": "plasma frequency and Fermi velocity", "method": {"name": "r²SCAN", "program": "The DFT code and BoltzTraP2 26.3.1", "known_error": "In our tests on 28 metals, its plasma frequencies missed the measured ones by 13% in the median and were mostly too high, most of all in the magnets Fe and FeSn, at 1.7 and 2.6 times the measured."}, "notes": ["BoltzTraP2 interpolated the bands from 6472 irreducible k-points. The sums over the Fermi surface are at 300 K, without spin–orbit coupling. The plasma frequency is Drude's, unscreened. All electrons are taken to have one mean free path λ, which isn't calculated. Correlations that make electrons heavier are left out.", "These are the figures of the magnetic order that is given, and can change much with that order.", "The remaining notes are on the crystal's structure and ground state.", "r²SCAN can give a metal moments that are too large, or that the real one lacks, and can choose the wrong order."], "caution": "The crystal's structure or ground state is in some doubt; see the notes after the results.", "values": {"plasma_frequency_eV": 2.92, "rms_fermi_velocity_1e5_m_per_s": 4.03, "resistivity_times_mean_free_path_1e-16_ohm_m2": 25.6, "lowest_plasma_frequency_eV": 2.89, "highest_plasma_frequency_eV": 2.97, "resistivity_times_mean_free_path_along_best_axis_1e-16_ohm_m2": 23.8, "resistivity_times_mean_free_path_along_worst_axis_1e-16_ohm_m2": 26.6}, "structure": {"cell": {"a": 7.178, "c": 5.566}, "sites": [["Fe", "4a", 0, 0, 0.25], ["Bi", "8h", 0.1651, 0.6651, 0]], "relaxed_in": "r²SCAN", "starting_structure": "a calculated one from the Open Quantum Materials Database"}, "ground_state": {"method": "r²SCAN", "program": "dft", "energy_above_hull_meV_per_atom": 360, "magnetic_order": "antiferromagnetic"}, "notes_on_the_results": {"notes": ["The plasma frequency is 2.89 eV in the ab plane and 2.97 along c, with a root mean square of 2.92.", "The resistivity times λ is 26.6 × 10⁻¹⁶ Ω m² in the ab plane and 23.8 along c, with a harmonic mean of 25.6.", "The remaining notes are on the crystal's structure and ground state.", "In its magnetic order, a distortion strains the crystal by up to 1.9%, which is averaged out in the structure that is given."]}, "run_times": {"this_property": ["r²SCAN single point with band energies, 25 runs (12 atoms, 320 k-points, spin-polarised): from 19 s (bands at 65 k-points) to 67 s (bands at 587 k-points) on 16 vCPUs (AMD EPYC), summing to 23 min.", "BoltzTraP2, band interpolation and Boltzmann transport, 5 runs (12 atoms): from 5 s (14 bands, 65 irreducible k-points) to 42 s (16 bands, 2,349 irreducible k-points) on 4 vCPUs (AMD EPYC), summing to 69 s.", "BoltzTraP2, band interpolation and Boltzmann transport (12 atoms, 16 bands, 6,472 irreducible k-points): 2.6 min on 32 vCPUs (AMD EPYC).", "Together these used 7.5 vCPU-hours."]}}